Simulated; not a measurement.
{"formula": "RbNa2InBr6", "space_group": "R3", "property": "Bader charges", "method": {"name": "r²SCAN+rVV10, with Bader's analysis of the density", "program": "our DFT code", "known_error": "In our tests on over 100 crystals, our DFT code's and VASP's mean charges of an element differed by 0.01 e in the median, and by about 0.3 e at most, in perchlorates, where our DFT code's match a calculation with all the electrons."}, "notes": ["A Bader charge is not an oxidation state: in a salt it's usually smaller, and in an alloy it also counts how the atoms share the space.", "Our own script averages the atoms' charges, and gives any maximum of the density on a bond between two like atoms of a non-metal or metalloid to those atoms.", "The remaining notes are on the crystal's structure and ground state.", "The gap of a halide in r²SCAN+rVV10 is typically 25 to 35% too narrow, by our tests."], "structure": {"cell": {"a": 7.395, "c": 20.256}, "sites": [["Rb", "3a", 0, 0, 0], ["Na", "3a", 0, 0, 0.1945], ["Na", "3a", 0, 0, 0.7149], ["In", "3a", 0, 0, 0.5253], ["Br", "9b", 0.0271, 0.3617, 0.1186], ["Br", "9b", 0.0873, 0.734, 0.2752]], "relaxed_in": "r²SCAN+rVV10", "starting_structure": "a calculated one from the Alexandria database"}, "values": {"mean_charges_e": {"Rb": 0.85, "Na": 0.88, "In": 1.55, "Br": -0.69}, "mean_basin_volumes_Å3": {"Rb": 28.8, "Na": 9.8, "In": 15.4, "Br": 41.8}}, "ground_state": {"method": "r²SCAN+rVV10", "program": "our DFT code", "energy_above_hull_meV_per_atom": 47, "magnetic_order": "none"}, "run_times": {"this_property": ["Our DFT code, r²SCAN+rVV10 single point with Bader charges (10 atoms, 5×5×5 k-mesh): 52 s on 4 vCPUs (Intel Xeon)."]}}